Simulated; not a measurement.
{"formula": "Tl5AtCl4", "space_group": "C2/m", "property": "relaxed structure and formation energy", "method": {"name": "r²SCAN+rVV10", "program": "our DFT code", "known_error": "On compounds with a large volume per atom in our tests, it missed measured formation enthalpies by 0.06 eV per atom and volumes by 1.7% on average."}, "notes": ["A learned potential took the relaxation's first steps, and DFT finished it. No distortion of lower symmetry was looked for, except any that an order of spins or orbitals brings, so the crystal may be unstable against one.", "The values with spin–orbit coupling rest on a further run, with no atom moved. All the others leave it out. In our tests on six compounds, our DFT code and VASP differed by 0.01 eV per atom on average in the coupling's effect on the formation energy.", "The hull is built from a list of measured and predicted phases of these elements, in the same method. Most of those were relaxed by a learned potential and then loosely by DFT, which in a few left the potential's cell as it was.", "A label such as Tl1 counts that element's sites, in the structure's order.", "Our list of phases has no other structure of this formula, so none was compared.", "Nearly all the compounds of At from which the hull is built are copies of like elements' compounds, so a missing competing phase is likelier than usual.", "Spin–orbit coupling, left out unless a result names it, is strong in At. In our r²SCAN tests it raised four astatides' formation energies by 0.2 eV per At atom, lowered KAtF₄'s by as much, and narrowed the astatides' gaps by up to 0.9 eV.", "Astatine has no stable isotope, so this crystal is radioactive.", "Without spin–orbit coupling, the gap in r²SCAN+rVV10 of a halide of Tl or Pb is typically about 10% too narrow.", "With spin–orbit coupling a gap in r²SCAN+rVV10 is usually too narrow, so it needn't be nearer the real one than the gap without."], "values": {"formation_energy_eV_per_atom": -1.051, "energy_above_hull_meV_per_atom": 38, "band_gap_eV": 2.32, "gap_is_direct": false, "least_direct_gap_eV": 2.37, "density_g_per_cm3": 6.8, "volume_Å3_per_atom": 33.52, "magnetic_order": "none", "formation_energy_with_spin_orbit_eV_per_atom": -0.952, "band_gap_with_spin_orbit_eV": 1.81, "least_direct_gap_with_spin_orbit_eV": 1.87, "dimensions_of_bonding": 3, "is_polar": false, "nearest_neighbours_Å": {"Tl–Cl": 3.05, "Tl–At": 3.48}, "neighbours": {"Tl1": "6 Cl (2 at 3.14 and 4 at 3.18 Å) [TlCl₆ octahedron, angles 85 to 95°]", "Tl2": "5 Cl (2 at 3.14, 2 at 3.19 and 1 at 3.33 Å) and 1 At at 3.48 Å [TlCl₅At octahedron, angles 83 to 103°]", "Tl3": "4 Cl (1 at 3.05, 2 at 3.21 and 1 at 3.28 Å) and 2 At at 3.52 Å [TlCl₄At₂ octahedron, angles 81 to 104°]", "At": "6 Tl (2 at 3.48 and 4 at 3.52 Å)", "Cl1": "6 Tl (3 at 3.14, 2 at 3.21 and 1 at 3.28 Å)", "Cl2": "6 Tl at 3.05 to 3.33 Å"}, "shortest_distances_of_other_pairs_Å": {"Tl–Tl": 3.98}, "lowest_mixture_of_other_formulas": [{"formula": "TlCl", "space_group": "Pm-3m", "share_of_atoms": 0.8, "formation_energy_eV_per_atom": -1.214, "structure_is_from": "the Materials Project"}, {"formula": "TlAt", "space_group": "Cmcm", "share_of_atoms": 0.2, "formation_energy_eV_per_atom": -0.584, "structure_is_by_analogy": true}], "energy_above_that_mixture_meV_per_atom": 38}, "structure": {"cell": {"a": 14.689, "b": 4.671, "c": 11.112, "beta": 118.43}, "sites": [["Tl", "2a", 0, 0, 0], ["Tl", "4i", 0.2047, 0, 0.8319], ["Tl", "4i", 0.3726, 0, 0.6044], ["At", "2c", 0, 0, 0.5], ["Cl", "4i", 0.2102, 0, 0.275], ["Cl", "4i", 0.4255, 0, 0.1262]], "relaxed_in": "r²SCAN+rVV10", "before_relaxation": {"source": "a guess, made by putting other elements into another crystal's structure, with its cell estimated from like compounds, by learned potentials and a fit to DFT's volumes", "space_group": "C2/m", "cell": {"a": 15.363, "b": 4.633, "c": 11.436, "beta": 119.63}, "sites": [["Tl", "2a", 0, 0, 0], ["Tl", "4i", 0.2045, 0, 0.8264], ["Tl", "4i", 0.3788, 0, 0.6126], ["At", "2c", 0, 0, 0.5], ["Cl", "4i", 0.2084, 0, 0.2763], ["Cl", "4i", 0.4222, 0, 0.1214]]}}, "notes_on_the_results": {"notes": ["Through its 6 Cl, Tl1 shares edges with 12 Tl, and corners with 6 Tl (Tl–Cl–Tl 160 to 164°). Through its 5 Cl, Tl2 shares edges with 8 Tl, and corners with 9 Tl (Tl–Cl–Tl 102 to 180°). Through its 4 Cl, Tl3 shares edges with 5 Tl, and corners with 10 Tl (Tl–Cl–Tl 93 to 180°). That count leaves out At.", "The formation energy is relative to hcp Tl, solid At₂ (a calculated form, as the solid has never been made) and Cl₂ molecules.", "The relaxed crystal is itself among the listed phases, one built by analogy with a form of Tl₅ICl₄.", "No moments survive from a start with parallel spins.", "The band gap is indirect, from the zone-boundary point k = (1, 0, −0.5) to the zone-boundary point k = (0.5, 0.5, −0.5). The least direct gap lies at the zone-boundary point k = (0, 0, 0.5). Here k is in the reciprocal axes of the conventional cell."]}, "run_times": {"relaxation_and_ground_state": ["The learned potential PET-MAD, first guess at the structure, which DFT may not use (10 atoms): 11 s on 4 vCPUs (AMD EPYC).", "Our DFT code, r²SCAN+rVV10 single point, 2 runs (10 atoms): 21 s (24 k-points) and 95 s (30 k-points, spin-polarised) on 4 vCPUs (Intel Xeon).", "Our DFT code, r²SCAN+rVV10 relaxation, 2 runs (10 atoms): 22 s (120 k-points, 2 steps) and 3.4 min (30 k-points, 23 steps) on 16 vCPUs (Intel Xeon).", "Our DFT code, r²SCAN+rVV10 single point with band energies, 2 runs (10 atoms, 30 k-points): 11 s (bands at 38 k-points) and 14 s (bands at 65 k-points) on 16 vCPUs (Intel Xeon).", "Our DFT code, r²SCAN+rVV10+SOC single point with band energies, 2 runs (10 atoms, 24 k-points): 17 s (bands at 8 k-points) and 8.5 min (with a search for the band edges over many further k-points) on 16 vCPUs.", "Together these used 3.6 vCPU-hours."]}}